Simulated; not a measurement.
{"formula": "Fe3Si", "space_group": "Fm-3m", "property": "magnetic moments under pressure", "method": {"name": "r²SCAN, from cells of slightly less and more volume with the shape and atoms relaxed, at 0 K", "program": "dft", "known_error": "In our tests of r²SCAN on three strongly magnetic metals, the net moment's fall with pressure was within 12% of the measured one in two of them, but three times too small in YFe₂, and in 29 crystals whose d ln m/d ln V was 1 or more, another meta-GGA found no magnetic order in half, and typically differed by a factor of two in the rest."}, "notes": ["The remaining notes are on the crystal's structure and ground state.", "A real form can lie above another if it is made at high pressure or temperature. DFT can also misrank two forms, as r²SCAN puts rutile above anatase, and hcp Co above bcc.", "r²SCAN puts the magnetic metals Cr, Fe and Co too low in energy beside many of their compounds, so one that has been made can seem unstable, most of all where that element is among its competing phases.", "r²SCAN can give a metal moments that are too large, or that the real one lacks, and can choose the wrong order."], "caution": "Some of these results are doubtful; see the notes after them.", "values": {"log_moment_slope_with_log_volume": 1.13, "hydrostatic_bulk_modulus_GPa": 184}, "structure": {"cell": {"a": 5.621}, "sites": [["Fe", "4a", 0, 0, 0], ["Fe", "8c", 0.25, 0.25, 0.25], ["Si", "4b", 0.5, 0.5, 0.5]], "relaxed_in": "r²SCAN", "starting_structure": "a measured one from the Crystallography Open Database"}, "ground_state": {"method": "r²SCAN", "program": "dft", "energy_above_hull_meV_per_atom": 15, "magnetic_order": "ferromagnetic"}, "notes_on_the_results": {"notes": ["With 2% less and more volume (steps of 0.02 in ln V), and the shape and atoms relaxed, in the same magnetic order, the pressure changes by +3.86 and −3.51 GPa, which is a bulk modulus of 184 GPa.", "The integral of the spin density's size, which is 1.85 μB per atom, changes by −2.30% when squeezed and by +2.22% when stretched, so d ln m/d ln V is 1.13. The net moment changes by −0.150 and +0.148 μB per formula unit.", "Its elastic constants give a hydrostatic bulk modulus of 175 GPa instead, so the modulus and any slopes are rough.", "The remaining notes are on the crystal's structure and ground state.", "The crystal lies 15 meV per atom above another structure of this formula, one from our own calculations in space group Pm-3n."]}, "run_times": {"this_property": ["r²SCAN relaxation in a fixed cell, 3 runs (4 atoms, 17×17×17 k-mesh, spin-polarised, 1 step): 7 to 10 s each on 16 vCPUs (AMD EPYC), summing to 26 s."]}}